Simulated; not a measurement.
{"step": "Ga–H + H on an anion → bare Ga + H₂, in a cell of charge +1", "site": "a dangling bond on Ga, backed by three N", "place": "0.7 Å into the GaN from interface 1, GaN(1-100) under SiO₂", "stack": "SiO₂ on GaN(1-100)", "series": ["the step X–H + H on an anion → bare X + H₂, in a cell of charge +1 (X is the site's own atom), at the dangling bonds in a stack of SiO₂ on GaN(1-100)"], "model": "The clean cell has 269 atoms and is 12.7 × 10.4 Å in the plane. It repeats 13 Å of GaN and 12 Å of amorphous SiO₂, with no vacuum. In the plane the GaN has r²SCAN's lattice constant (a = 3.184 Å). The film is one small, fully bonded network of about 2.2 g/cm³, which stands in for the glass. Each face has seven Ga–O and seven N–Si bonds to the film. The cell is one of 48 networks that were annealed by switching bonds under a model of springs, with four H atoms on chosen sorts of site. The learned potential PET-MAD relaxed the lowest, and r²SCAN chose among eight for a low energy, a clean gap, a small field in the channel and a usual density. The cell was aged until 47 anneals and pushes with PET-MAD proposed nothing that r²SCAN put 0.01 eV lower. r²SCAN then relaxed its atoms and its period. A real interface has many local structures, and this is only one.", "method": "Plane-wave PAW DFT in our DFT code, with waves that fade out about a cutoff of 510 eV and end at 561, the one k-point (¼, ¼, ¼) and 0.01 eV of Gaussian smearing. A model of springs sketched routes for this step, with its possible partners and the sides from which they meet. A learned potential followed those, and proposed 4 routes. The meta-GGA r²SCAN took a single point at each one's top, and relaxed the ends of the lowest 3, with all atoms free in a fixed lattice. It ran a climbing-image nudged elastic band of five inner images on 1 of them. The screened hybrid HSE06 then relaxed that route's ends and band again. The values in the double range-separated hybrid HISS are single points on HSE06's structures. A charge's periodic images are removed by this study's own solution of Komsa and Pasquarello's model for layered dielectrics. A band edge is the bulk's in the same functional, lined up by the potential in its layer. Every functional's start, top and end were solved with a search for lower electronic states. This is one step at one site of one model, and another mechanism can be lower. The energies have no vibrations, tunnelling or temperature.", "known_errors": "Against 10 measured activation energies of H₂'s reaction with dangling bonds and of the H's loss, with zero-point terms, HSE06 was 0.35 eV off on average (16% of their size). That missed our marks, but beat predicting no change between like cases. The others' mean misses were: HISS 0.36 eV (17%), r²SCAN 0.39 eV (18%). At the Si and Ge of a channel, its barriers counted from H₂ in the gas were on average 0.33 eV too low (21%), and its energies to free an H atom 0.48 eV too high (18%). Some of the measured barriers count from H₂ dissolved in the oxide, which could move that first error by 0.1 eV (6%) either way. Those are all in Si, SiGe, SiC or SiO₂, and no other material's, passivant's or step's energy was checked. In 162 cases drawn at random, a wider search from another seed found a top over 0.1 eV lower in r²SCAN for 11, by up to 1.05 eV (65% of its barrier). In 124 cases, VASP's r²SCAN barrier on the same structures differed by 0.01 eV on average (0.9%). A site alone was relaxed once from the clean stack's structure, with no search for lower forms. ", "notes": ["In HSE06 and r²SCAN the end's H₂ is stretched, so it is bound to the site and not free.", "In r²SCAN the end lies under 0.03 eV below the top, and so is hardly a minimum."], "conventions": "The reaction energy is the end's less the start's. Each is this route's own local minimum, with the reactants or the products side by side, and their lowest form can lie well under it. Atoms keep their numbers in the clean stack, but for added ones and the site's own H, which follow those, and z runs across the layers. Each near atom is given in one periodic image, so a bond may cross the cell's edge. An IAO charge is an atom's charge in our DFT code's intrinsic atomic orbitals. This thin cell's gap is wider than the bulk's, so it can hold a carrier on atoms that it would leave in a thick layer.", "bonds_in_HSE06": {"broken": ["O222–H271"], "formed": ["H270–H271"]}, "barrier_eV": {"HSE06": 0.27, "HISS": 0.36, "r²SCAN": 0.21}, "reverse_barrier_eV": {"HSE06": 0.05, "HISS": 0.09, "r²SCAN": 0.03}, "reaction_energy_eV": {"HSE06": 0.22, "HISS": 0.27, "r²SCAN": 0.19}, "eV over the neutral dangling bond alone, H₂ in the gas and a hole at the valence edge of GaN": {"start": {"HSE06": -3.06, "HISS": -3.62, "r²SCAN": -2.41}, "top": {"HSE06": -2.79, "HISS": -3.26, "r²SCAN": -2.2}, "end": {"HSE06": -2.84, "HISS": -3.36, "r²SCAN": -2.22}}, "agreement_of_the_functionals": {"spread_of_the_barrier": "0.15 eV, or 56% of HSE06's barrier", "all_give_the_reaction_energy_one_sign": true}, "paths": {"HSE06": {"distance_along_it_angstrom": [0.0, 0.24, 0.51, 0.79, 0.96, 1.15, 1.3], "uncorrected_energy_eV": [0.0, 0.02, 0.15, 0.29, 0.28, 0.26, 0.25], "lengths_angstrom": {"Ga149–H270": [1.56, 1.56, 1.62, 1.74, 1.8, 1.86, 1.92], "O222–H271": [1.01, 1.02, 1.13, 1.43, 1.58, 1.72, 1.82], "H270–H271": [1.27, 1.23, 1.07, 0.85, 0.81, 0.79, 0.78]}}, "r²SCAN": {"distance_along_it_angstrom": [0.0, 0.21, 0.41, 0.6, 0.81, 1.05, 1.23], "uncorrected_energy_eV": [0.0, 0.01, 0.07, 0.19, 0.23, 0.22, 0.21], "lengths_angstrom": {"Ga149–H270": [1.56, 1.56, 1.59, 1.67, 1.75, 1.83, 1.9], "O222–H271": [1.02, 1.03, 1.09, 1.27, 1.49, 1.68, 1.8], "H270–H271": [1.23, 1.21, 1.11, 0.94, 0.83, 0.79, 0.78]}}}, "hydrogen's_vibrations_in_r²SCAN": {"moving_atoms_with_all_others_held": ["H270", "H271"], "harmonic_modes_per_cm": {"start": [516, 703, 889, 1194, 1971, 2604], "top": [145, 468, 737, 961, 1364, 2959], "end": [366, 470, 562, 711, 1015, 3788]}, "note": "The top's unstable mode needs atoms that are held here, so it isn't among these, and the top's zero-point term keeps a mode too many.", "zero_point_energy_to_add_eV": {"barrier": {"H": -0.077, "D": -0.054}, "reverse_barrier": {"H": -0.017, "D": -0.012}, "reaction_energy": {"H": -0.06, "D": -0.042}}}, "rates": {"about": "Estimates as (kT/h) exp(−barrier/kT), with any zero-point term above, and with no entropy or tunnelling. They are for atoms that already lie as at that end, so the supply of a reactant isn't in them. A barrier under 0.15 eV has none, nor has a path with no top between its ends, or an end that is held or that lies over a dip. The isotope ratio is from the harmonic partition functions of the modes above. An error of 0.1 eV is a factor of 18 at 125 °C, and of 6 at 400 °C.", "forward at 125 °C": {"log10_per_second": {"HSE06": 10.5, "HISS": 9.3}, "spread_in_decades": 1.2, "rate_over_that_with_D_for_every_moving_H": 1.5}, "forward at 400 °C": {"log10_per_second": {"HSE06": 11.7, "HISS": 11.0}, "spread_in_decades": 0.7, "rate_over_that_with_D_for_every_moving_H": 1.2}}, "electrons_in_HSE06": {"gap of GaN, eV": 3.21, "start": {"iao_charges": {"H270": -0.19, "H271": 0.4, "Ga149": 0.73, "O222": -0.73}}, "top": {"iao_charges": {"H270": -0.09, "H271": 0.25, "Ga149": 0.86, "O222": -0.84}}, "end": {"iao_charges": {"H270": 0.05, "H271": 0.14, "Ga149": 0.89, "O222": -0.9}}}, "ends_in_HSE06": {"start": [{"atom": "H270", "bonds_angstrom": {"Ga149": 1.562}}, {"atom": "H271", "bonds_angstrom": {"O222": 1.008}}, {"atom": "Ga149", "bonds_angstrom": {"H270": 1.562, "N132": 1.935, "N139": 1.937, "N151": 1.963}, "bond_angles_degrees": [102.8, 108.1, 108.6, 109.3, 109.7, 118.1]}, {"atom": "O222", "bonds_angstrom": {"H271": 1.008, "Si178": 1.759, "Si169": 1.778}, "bond_angles_degrees": [114.8, 118.2, 126.5]}], "end": [{"atom": "H270", "bonds_angstrom": {"H271": 0.78, "Ga149": 1.916}, "bond_angles_degrees": [90.5]}, {"atom": "H271", "bonds_angstrom": {"H270": 0.78}}, {"atom": "Ga149", "bonds_angstrom": {"N139": 1.884, "N132": 1.885, "N151": 1.906, "H270": 1.916}, "bond_angles_degrees": [92.2, 92.9, 113.7, 114.1, 114.2, 127.1]}, {"atom": "O222", "bonds_angstrom": {"Si169": 1.655, "Si178": 1.672}, "bond_angles_degrees": [124.9]}]}, "near_atoms_in_HSE06_angstrom": {"start": {"H271": [0.24, -0.24, 0.4], "H270": [-0.31, 0.44, -0.52], "O222": [0.53, -1.03, 0.96], "Ga149": [-0.17, 0.69, -2.06], "Si169": [0.5, -2.59, 0.12], "Si178": [0.78, -0.77, 2.69], "O237": [-0.36, 0.34, 2.89], "O214": [1.13, 2.75, 0.12], "O219": [2.89, -0.42, -0.5], "N155": [-0.02, -2.6, -1.59], "O244": [-1.62, 2.72, 0.09], "N139": [1.4, 0.0, -2.96], "Si172": [-0.24, 3.29, -0.53], "O200": [-3.32, -0.34, -0.42], "N132": [-1.75, -0.02, -2.93], "N151": [-0.18, 2.65, -2.18], "O221": [2.07, -2.85, 0.3], "O258": [-0.31, -3.5, 1.14], "Ga131": [-1.76, -1.95, -2.71], "O213": [2.16, -0.29, 3.35], "O235": [0.55, -2.27, 3.2], "Ga145": [-3.35, 0.6, -2.0], "Ga114": [1.42, 0.64, -4.8], "Ga113": [-1.76, 0.63, -4.77]}, "top, those over 0.1 Å from the start": {"H271": [0.0, 0.0, 0.0], "H270": [-0.47, 0.55, -0.45], "Si178": [0.75, -0.76, 2.57]}, "end, those over 0.1 Å from the start": {"H271": [-0.15, 0.22, -0.21], "H270": [-0.79, 0.62, -0.41], "Ga149": [-0.17, 0.74, -2.22], "Si169": [0.51, -2.5, 0.19], "Si178": [0.76, -0.77, 2.57]}}, "run_times": ["r²SCAN relaxation in our DFT code (269 atoms): 61 s on 16 vCPUs (AMD EPYC).", "r²SCAN single point with a search for lower states in our DFT code, 5 runs (268 to 270 atoms): 144 to 543 s each on 16 vCPUs (AMD EPYC, Intel Xeon, Intel Xeon 6975P-C).", "sketches of the reaction's routes from a model of springs: 5 s on 2 vCPUs (AMD EPYC).", "searches for saddles and their ends with a learned potential, and not DFT (270 atoms): 47 s on one shared H100.", "r²SCAN single point in our DFT code, 4 runs (270 atoms): 85 to 143 s each on 16 vCPUs (AMD EPYC 9755, Intel Xeon 6975P-C).", "r²SCAN relaxation of a reaction's end in our DFT code, 7 runs (268 to 270 atoms): 145 to 731 s each on 16 vCPUs (AMD EPYC, Intel Xeon).", "r²SCAN elastic band in our DFT code (270 atoms): 990 s on 16 vCPUs (AMD EPYC).", "HSE06 relaxation in our DFT code (269 atoms): 459 s on 16 vCPUs (AMD EPYC).", "HSE06 single point with a search for lower states in our DFT code (269 atoms): 43 s on one H200.", "HSE06 relaxation of a reaction's end in our DFT code, 2 runs (270 atoms): 393 to 1,731 s each on 16 vCPUs (Intel Xeon).", "HSE06 elastic band in our DFT code (270 atoms): 3,545 s on 32 vCPUs (AMD EPYC).", "HSE06 single point with a search for lower states in our DFT code, 3 runs (270 atoms): 965 to 1,431 s each on 32 vCPUs (AMD EPYC, Intel Xeon).", "HSE06 relaxation of a reaction's end in our DFT code (268 atoms): 25 s on one H100.", "HSE06 single point with a search for lower states in our DFT code (268 atoms): 45 s on one H100.", "HISS single point with a search for lower states in our DFT code, 3 runs (270 atoms): 824 to 1,085 s each on 32 vCPUs (AMD EPYC).", "HISS single point with a search for lower states in our DFT code (269 atoms): 66 s on one H200.", "HISS single point with a search for lower states in our DFT code (268 atoms): 74 s on one H100.", "r²SCAN displacements of hydrogen in our DFT code, 3 runs (270 atoms): 563 to 865 s each on 16 vCPUs (AMD EPYC 9755, Intel Xeon 6975P-C, Intel Xeon Platinum 8488C)."]}